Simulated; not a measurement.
{"formula": "Ba4MnSn3O12", "space_group": "Im-3m", "property": "magnetocrystalline anisotropy and orbital moments", "method": {"name": "r²SCAN with spin–orbit coupling, by second variation with a local stand-in for r²SCAN's exchange–correlation kernel in the spins' response", "program": "dft", "known_error": "We haven't tested its orbital moments against measurements."}, "notes": ["These values belong to the calculated collinear order, which may well not be the real one, and another order would have others.", "The crystal and its order are cubic, so to second order in the coupling no direction is favoured. The fourth-order constant that is left isn't calculated.", "Orbital moments are means over a site's atoms, within atomic spheres, in second variation, and positive where parallel to the atom's spin.", "The finest k-mesh has 32 points, with 152 empty bands and a smearing of 0.05 eV.", "The remaining notes are on the crystal's structure and ground state.", "In our tests on oxides, the gap in r²SCAN with a U missed measured ones by 0.5 eV on average, and was about as often too wide as too narrow.", "r²SCAN+U can choose the wrong magnetic order, or give one to a crystal that really has none."], "caution": "The crystal's structure or ground state is in some doubt; see the notes after the results.", "structure": {"cell": {"a": 8.154}, "sites": [["Ba", "8c", 0.25, 0.25, 0.25], ["Mn", "2a", 0, 0, 0], ["Sn", "6b", 0, 0.5, 0.5], ["O", "12d", 0.25, 0, 0.5], ["O", "12e", 0.2413, 0, 0]], "relaxed_in": "r²SCAN+U (U = 1.7 eV on Mn)", "starting_structure": "a calculated one from the Alexandria database"}, "values": {"anisotropy_constant_MJ_per_m3": null, "spin_magnetisation_T": 0.13, "orbital_moments_μB": {"spins along a": {"Mn": -0.021}}}, "ground_state": {"method": "r²SCAN+U", "program": "dft", "energy_above_hull_meV_per_atom": 41, "magnetic_order": "ferromagnetic", "kind_of_order_is_decided_in_this_method": false}, "notes_on_the_results": {"notes": ["Spin–orbit coupling is added to the collinear state by second variation. In r²SCAN the spin moments within atomic spheres are Mn 2.59 μB. This calculation leaves out the U, so its moments and gap differ from the ground state's. Without spin–orbit coupling, and on a rough k-mesh, the gap is about 1.9 eV.", "The remaining notes are on the crystal's structure and ground state.", "The magnetic order is undecided, since the lowest states are too close to rank with confidence. The spins lie 7.1 Å or more apart and hardly couple, so they would be paramagnetic at all but the lowest temperatures.", "The gap depends on the order: in r²SCAN+U and on the same k-points, another state, with opposed spins and no net moment, has a gap that is 0.14 eV wider."]}, "run_times": {"this_property": ["r²SCAN single point with force-theorem magnetic anisotropy (20 atoms, 32 k-points, spin-polarised): 53 s on 4 vCPUs (AMD EPYC)."]}}